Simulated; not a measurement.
{"formula": "In3Ga9Al2", "space_group": "Immm", "property": "plasma frequency and Fermi velocity", "method": {"name": "r²SCAN", "program": "The DFT code and BoltzTraP2 26.3.1", "known_error": "In our tests on 28 metals, its plasma frequencies missed the measured ones by 13% in the median and were mostly too high, most of all in the magnets Fe and FeSn, at 1.7 and 2.6 times the measured."}, "notes": ["BoltzTraP2 interpolated the bands from 6422 irreducible k-points. The sums over the Fermi surface are at 300 K, without spin–orbit coupling. The plasma frequency is Drude's, unscreened. All electrons are taken to have one mean free path λ, which isn't calculated. Correlations that make electrons heavier are left out."], "values": {"plasma_frequency_eV": 6.74, "rms_fermi_velocity_1e5_m_per_s": 10.1, "resistivity_times_mean_free_path_1e-16_ohm_m2": 11.8, "lowest_plasma_frequency_eV": 6.03, "highest_plasma_frequency_eV": 7.64, "resistivity_times_mean_free_path_along_best_axis_1e-16_ohm_m2": 9.57, "resistivity_times_mean_free_path_along_worst_axis_1e-16_ohm_m2": 14.0}, "structure": {"cell": {"a": 4.116, "b": 10.842, "c": 12.369}, "sites": [["In", "2a", 0, 0, 0], ["In", "4i", 0, 0, 0.3165], ["Ga", "2d", 0.5, 0, 0.5], ["Ga", "8l", 0, 0.2841, 0.145], ["Ga", "8l", 0, 0.3796, 0.3423], ["Al", "4h", 0, 0.1982, 0.5]], "relaxed_in": "r²SCAN", "starting_structure": "a calculated one from the Alexandria database"}, "ground_state": {"method": "r²SCAN", "program": "dft", "energy_above_hull_meV_per_atom": 81, "magnetic_order": "none"}, "notes_on_the_results": {"notes": ["The plasma frequency is 7.64 eV along a, 6.45 along b and 6.03 along c, with a root mean square of 6.74. On their own k-mesh, these sums have 0.34 states per eV and atom at the Fermi level.", "The resistivity times λ is 9.57 × 10⁻¹⁶ Ω m² along a, 12.7 along b and 14.0 along c, with a harmonic mean of 11.8."]}, "run_times": {"this_property": ["r²SCAN single point with band energies, 15 runs (14 atoms, 160 k-points): from 12 s (bands at 60 k-points) to 59 s (bands at 1,606 k-points) on 16 vCPUs (AMD EPYC), summing to 9.1 min.", "BoltzTraP2, band interpolation and Boltzmann transport, 5 runs (14 atoms, 10 bands): from 11 s (60 irreducible k-points) to 37 s (2,236 irreducible k-points) on 4 vCPUs (Intel Xeon), summing to 1.7 min.", "BoltzTraP2, band interpolation and Boltzmann transport (14 atoms, 10 bands, 6,422 irreducible k-points): 3.7 min on 32 vCPUs (AMD EPYC).", "Together these used 4.5 vCPU-hours."]}}